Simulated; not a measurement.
{"formula": "Ca4Nb2O9", "space_group": "P1", "property": "electric field gradients and quadrupole couplings", "method": {"name": "r²SCAN", "program": "dft", "known_error": "In our tests on 74 crystals, 83 quadrupole couplings of various elements lay typically 10% from the measured ones, and within 25% four times in five, though small ones can be far off."}, "notes": ["The gradients are for atoms at rest. Vzz is the tensor's principal value of largest size. A coupling is the size of eQVzz/h, for the isotope's tabulated quadrupole moment Q (Stone, IAEA, INDC(NDS)-0833, 2021). A site's number counts its element's sites in the structure's order.", "The remaining notes are on the crystal's structure and ground state.", "In a wide-gap oxide of Ti, V, Nb, Ta, Mo or W, the gap in r²SCAN is typically 0 to 15% below the measured edge of absorption, by our tests."], "caution": "Some of these results are doubtful; see the notes after them.", "values": {"sites": {"Ca1": {"Vzz_1e21_V_per_m2": 3.07, "asymmetry": 0.05, "isotope": "43Ca", "quadrupole_coupling_size_MHz": 3.03, "highest_NQR_line_MHz": 0.648}, "Ca2": {"Vzz_1e21_V_per_m2": -2.42, "asymmetry": 0.83, "isotope": "43Ca", "quadrupole_coupling_size_MHz": 2.39, "highest_NQR_line_MHz": 0.473}, "Ca3": {"Vzz_1e21_V_per_m2": 2.94, "asymmetry": 0.97, "isotope": "43Ca", "quadrupole_coupling_size_MHz": 2.9, "highest_NQR_line_MHz": 0.559}, "Ca4": {"Vzz_1e21_V_per_m2": 2.61, "asymmetry": 0.85, "isotope": "43Ca", "quadrupole_coupling_size_MHz": 2.58, "highest_NQR_line_MHz": 0.509}, "Ca5": {"Vzz_1e21_V_per_m2": -2.88, "asymmetry": 0.93, "isotope": "43Ca", "quadrupole_coupling_size_MHz": 2.84, "highest_NQR_line_MHz": 0.553}, "Ca6": {"Vzz_1e21_V_per_m2": -2.96, "asymmetry": 0.52, "isotope": "43Ca", "quadrupole_coupling_size_MHz": 2.92, "highest_NQR_line_MHz": 0.608}, "Ca7": {"Vzz_1e21_V_per_m2": 1.17, "asymmetry": 0.75, "isotope": "43Ca", "quadrupole_coupling_size_MHz": 1.16, "highest_NQR_line_MHz": 0.233}, "Ca8": {"Vzz_1e21_V_per_m2": -3.39, "asymmetry": 0.3, "isotope": "43Ca", "quadrupole_coupling_size_MHz": 3.34, "highest_NQR_line_MHz": 0.71}, "Ca9": {"Vzz_1e21_V_per_m2": 1.87, "asymmetry": 0.85, "isotope": "43Ca", "quadrupole_coupling_size_MHz": 1.84, "highest_NQR_line_MHz": 0.364}, "Ca10": {"Vzz_1e21_V_per_m2": -2.27, "asymmetry": 0.84, "isotope": "43Ca", "quadrupole_coupling_size_MHz": 2.24, "highest_NQR_line_MHz": 0.443}, "Ca11": {"Vzz_1e21_V_per_m2": -3.87, "asymmetry": 0.16, "isotope": "43Ca", "quadrupole_coupling_size_MHz": 3.82, "highest_NQR_line_MHz": 0.815}, "Ca12": {"Vzz_1e21_V_per_m2": 1.33, "asymmetry": 0.33, "isotope": "43Ca", "quadrupole_coupling_size_MHz": 1.31, "highest_NQR_line_MHz": 0.278}, "Ca13": {"Vzz_1e21_V_per_m2": -3.22, "asymmetry": 0.17, "isotope": "43Ca", "quadrupole_coupling_size_MHz": 3.18, "highest_NQR_line_MHz": 0.679}, "Ca14": {"Vzz_1e21_V_per_m2": -3.36, "asymmetry": 0.73, "isotope": "43Ca", "quadrupole_coupling_size_MHz": 3.32, "highest_NQR_line_MHz": 0.671}, "Ca15": {"Vzz_1e21_V_per_m2": 2.89, "asymmetry": 0.83, "isotope": "43Ca", "quadrupole_coupling_size_MHz": 2.85, "highest_NQR_line_MHz": 0.566}, "Ca16": {"Vzz_1e21_V_per_m2": 2.72, "asymmetry": 0.96, "isotope": "43Ca", "quadrupole_coupling_size_MHz": 2.68, "highest_NQR_line_MHz": 0.517}, "Nb1": {"Vzz_1e21_V_per_m2": 18.7, "asymmetry": 0.16, "Vzz_axis": "towards a neighbouring O", "isotope": "93Nb", "quadrupole_coupling_size_MHz": 145, "highest_NQR_line_MHz": 24.1}, "Nb2": {"Vzz_1e21_V_per_m2": -20.3, "asymmetry": 0.19, "Vzz_axis": "towards a neighbouring O", "isotope": "93Nb", "quadrupole_coupling_size_MHz": 157, "highest_NQR_line_MHz": 26.1}, "Nb3": {"Vzz_1e21_V_per_m2": -11.8, "asymmetry": 0.29, "Vzz_axis": "towards a neighbouring O", "isotope": "93Nb", "quadrupole_coupling_size_MHz": 91.1, "highest_NQR_line_MHz": 15.1}, "Nb4": {"Vzz_1e21_V_per_m2": 21.6, "asymmetry": 0.13, "Vzz_axis": "towards a neighbouring O", "isotope": "93Nb", "quadrupole_coupling_size_MHz": 167, "highest_NQR_line_MHz": 27.9}, "Nb5": {"Vzz_1e21_V_per_m2": 17.0, "asymmetry": 0.08, "Vzz_axis": "towards a neighbouring O", "isotope": "93Nb", "quadrupole_coupling_size_MHz": 131, "highest_NQR_line_MHz": 21.9}, "Nb6": {"Vzz_1e21_V_per_m2": 9.27, "asymmetry": 0.71, "Vzz_axis": "at 80° to its shortest bond (to O)", "isotope": "93Nb", "quadrupole_coupling_size_MHz": 71.8, "highest_NQR_line_MHz": 11.5}, "Nb7": {"Vzz_1e21_V_per_m2": -18.8, "asymmetry": 0.4, "Vzz_axis": "towards a neighbouring O", "isotope": "93Nb", "quadrupole_coupling_size_MHz": 145, "highest_NQR_line_MHz": 23.9}, "Nb8": {"Vzz_1e21_V_per_m2": 18.6, "asymmetry": 0.16, "Vzz_axis": "towards a neighbouring O", "isotope": "93Nb", "quadrupole_coupling_size_MHz": 144, "highest_NQR_line_MHz": 23.9}, "O1": {"Vzz_1e21_V_per_m2": -0.9, "asymmetry": 0.53, "isotope": "17O", "quadrupole_coupling_size_MHz": 0.555, "highest_NQR_line_MHz": 0.159}, "O2": {"Vzz_1e21_V_per_m2": 2.77, "asymmetry": 0.67, "isotope": "17O", "quadrupole_coupling_size_MHz": 1.72, "highest_NQR_line_MHz": 0.479}, "O3": {"Vzz_1e21_V_per_m2": 1.44, "asymmetry": 0.98, "isotope": "17O", "quadrupole_coupling_size_MHz": 0.891, "highest_NQR_line_MHz": 0.236}, "O4": {"Vzz_1e21_V_per_m2": -2.27, "asymmetry": 0.9, "isotope": "17O", "quadrupole_coupling_size_MHz": 1.4, "highest_NQR_line_MHz": 0.377}, "O5": {"Vzz_1e21_V_per_m2": -2.17, "asymmetry": 0.5, "isotope": "17O", "quadrupole_coupling_size_MHz": 1.34, "highest_NQR_line_MHz": 0.385}, "O6": {"Vzz_1e21_V_per_m2": 2.58, "asymmetry": 0.46, "isotope": "17O", "quadrupole_coupling_size_MHz": 1.6, "highest_NQR_line_MHz": 0.461}, "O7": {"Vzz_1e21_V_per_m2": 2.42, "asymmetry": 0.08, "isotope": "17O", "quadrupole_coupling_size_MHz": 1.5, "highest_NQR_line_MHz": 0.448}, "O8": {"Vzz_1e21_V_per_m2": -2.83, "asymmetry": 0.44, "isotope": "17O", "quadrupole_coupling_size_MHz": 1.75, "highest_NQR_line_MHz": 0.508}, "O9": {"Vzz_1e21_V_per_m2": 2.48, "asymmetry": 0.67, "isotope": "17O", "quadrupole_coupling_size_MHz": 1.54, "highest_NQR_line_MHz": 0.429}, "O10": {"Vzz_1e21_V_per_m2": 1.88, "asymmetry": 0.62, "isotope": "17O", "quadrupole_coupling_size_MHz": 1.16, "highest_NQR_line_MHz": 0.328}, "O11": {"Vzz_1e21_V_per_m2": -2.25, "asymmetry": 0.55, "isotope": "17O", "quadrupole_coupling_size_MHz": 1.39, "highest_NQR_line_MHz": 0.397}, "O12": {"Vzz_1e21_V_per_m2": 1.78, "asymmetry": 0.8, "isotope": "17O", "quadrupole_coupling_size_MHz": 1.1, "highest_NQR_line_MHz": 0.301}, "O13": {"Vzz_1e21_V_per_m2": 2.55, "asymmetry": 0.72, "isotope": "17O", "quadrupole_coupling_size_MHz": 1.58, "highest_NQR_line_MHz": 0.438}, "O14": {"Vzz_1e21_V_per_m2": 2.33, "asymmetry": 0.5, "isotope": "17O", "quadrupole_coupling_size_MHz": 1.44, "highest_NQR_line_MHz": 0.414}, "O15": {"Vzz_1e21_V_per_m2": 2.45, "asymmetry": 0.9, "isotope": "17O", "quadrupole_coupling_size_MHz": 1.52, "highest_NQR_line_MHz": 0.408}, "O16": {"Vzz_1e21_V_per_m2": 2.52, "asymmetry": 0.38, "isotope": "17O", "quadrupole_coupling_size_MHz": 1.56, "highest_NQR_line_MHz": 0.457}, "O17": {"Vzz_1e21_V_per_m2": 1.71, "asymmetry": 0.33, "isotope": "17O", "quadrupole_coupling_size_MHz": 1.06, "highest_NQR_line_MHz": 0.312}, "O18": {"Vzz_1e21_V_per_m2": 3.26, "asymmetry": 0.08, "isotope": "17O", "quadrupole_coupling_size_MHz": 2.02, "highest_NQR_line_MHz": 0.605}, "O19": {"Vzz_1e21_V_per_m2": 2.73, "asymmetry": 0.16, "isotope": "17O", "quadrupole_coupling_size_MHz": 1.69, "highest_NQR_line_MHz": 0.504}, "O20": {"Vzz_1e21_V_per_m2": 2.05, "asymmetry": 0.51, "isotope": "17O", "quadrupole_coupling_size_MHz": 1.27, "highest_NQR_line_MHz": 0.364}, "O21": {"Vzz_1e21_V_per_m2": 2.47, "asymmetry": 0.3, "isotope": "17O", "quadrupole_coupling_size_MHz": 1.53, "highest_NQR_line_MHz": 0.45}, "O22": {"Vzz_1e21_V_per_m2": -2.55, "asymmetry": 0.79, "isotope": "17O", "quadrupole_coupling_size_MHz": 1.58, "highest_NQR_line_MHz": 0.433}, "O23": {"Vzz_1e21_V_per_m2": 2.11, "asymmetry": 0.09, "isotope": "17O", "quadrupole_coupling_size_MHz": 1.3, "highest_NQR_line_MHz": 0.391}, "O24": {"Vzz_1e21_V_per_m2": 1.18, "asymmetry": 0.9, "isotope": "17O", "quadrupole_coupling_size_MHz": 0.732, "highest_NQR_line_MHz": 0.197}, "O25": {"Vzz_1e21_V_per_m2": 1.94, "asymmetry": 0.29, "isotope": "17O", "quadrupole_coupling_size_MHz": 1.2, "highest_NQR_line_MHz": 0.354}, "O26": {"Vzz_1e21_V_per_m2": -2.89, "asymmetry": 0.56, "isotope": "17O", "quadrupole_coupling_size_MHz": 1.79, "highest_NQR_line_MHz": 0.51}, "O27": {"Vzz_1e21_V_per_m2": 2.48, "asymmetry": 0.77, "isotope": "17O", "quadrupole_coupling_size_MHz": 1.53, "highest_NQR_line_MHz": 0.421}, "O28": {"Vzz_1e21_V_per_m2": 1.8, "asymmetry": 0.54, "isotope": "17O", "quadrupole_coupling_size_MHz": 1.11, "highest_NQR_line_MHz": 0.318}, "O29": {"Vzz_1e21_V_per_m2": -2.41, "asymmetry": 0.61, "isotope": "17O", "quadrupole_coupling_size_MHz": 1.49, "highest_NQR_line_MHz": 0.42}, "O30": {"Vzz_1e21_V_per_m2": 2.51, "asymmetry": 0.36, "isotope": "17O", "quadrupole_coupling_size_MHz": 1.55, "highest_NQR_line_MHz": 0.454}, "O31": {"Vzz_1e21_V_per_m2": 2.29, "asymmetry": 0.47, "isotope": "17O", "quadrupole_coupling_size_MHz": 1.42, "highest_NQR_line_MHz": 0.409}, "O32": {"Vzz_1e21_V_per_m2": -2.09, "asymmetry": 0.78, "isotope": "17O", "quadrupole_coupling_size_MHz": 1.29, "highest_NQR_line_MHz": 0.354}, "O33": {"Vzz_1e21_V_per_m2": 2.4, "asymmetry": 0.32, "isotope": "17O", "quadrupole_coupling_size_MHz": 1.49, "highest_NQR_line_MHz": 0.437}, "O34": {"Vzz_1e21_V_per_m2": 1.52, "asymmetry": 0.69, "isotope": "17O", "quadrupole_coupling_size_MHz": 0.942, "highest_NQR_line_MHz": 0.262}, "O35": {"Vzz_1e21_V_per_m2": 2.72, "asymmetry": 0.65, "isotope": "17O", "quadrupole_coupling_size_MHz": 1.68, "highest_NQR_line_MHz": 0.471}, "O36": {"Vzz_1e21_V_per_m2": -0.96, "asymmetry": 0.43, "isotope": "17O", "quadrupole_coupling_size_MHz": 0.594, "highest_NQR_line_MHz": 0.172}}}, "structure": {"cell": {"a": 7.99, "b": 9.755, "c": 11.318, "alpha": 72.41, "beta": 88.57, "gamma": 67.22}, "sites": [["Ca", "1a", 0, 0, 0], ["Ca", "1a", 0.0021, 0.0016, 0.5005], ["Ca", "1a", 0.0559, 0.3667, 0.3838], ["Ca", "1a", 0.1301, 0.316, 0.9272], ["Ca", "1a", 0.2255, 0.0132, 0.7352], ["Ca", "1a", 0.2985, 0.9614, 0.2669], ["Ca", "1a", 0.3274, 0.343, 0.6665], ["Ca", "1a", 0.3809, 0.6962, 0.0716], ["Ca", "1a", 0.4679, 0.6488, 0.5947], ["Ca", "1a", 0.5349, 0.3571, 0.4083], ["Ca", "1a", 0.6242, 0.3002, 0.9338], ["Ca", "1a", 0.6722, 0.6622, 0.3375], ["Ca", "1a", 0.7024, 0.0384, 0.7245], ["Ca", "1a", 0.7797, 0.9852, 0.2654], ["Ca", "1a", 0.8768, 0.6755, 0.0753], ["Ca", "1a", 0.9401, 0.6417, 0.6176], ["Nb", "1a", 0.1552, 0.672, 0.3437], ["Nb", "1a", 0.1662, 0.6864, 0.8328], ["Nb", "1a", 0.3243, 0.3414, 0.1566], ["Nb", "1a", 0.4873, 0.016, 0.4933], ["Nb", "1a", 0.5052, 0.998, 0.9979], ["Nb", "1a", 0.6776, 0.661, 0.8392], ["Nb", "1a", 0.8314, 0.3188, 0.1695], ["Nb", "1a", 0.8454, 0.3302, 0.6593], ["O", "1a", 0.0113, 0.7958, 0.4376], ["O", "1a", 0.0176, 0.8755, 0.7147], ["O", "1a", 0.0482, 0.3588, 0.7267], ["O", "1a", 0.0635, 0.3945, 0.1531], ["O", "1a", 0.0899, 0.7538, 0.9758], ["O", "1a", 0.1386, 0.844, 0.1952], ["O", "1a", 0.2219, 0.4641, 0.4646], ["O", "1a", 0.2442, 0.573, 0.7144], ["O", "1a", 0.2688, 0.008, 0.9416], ["O", "1a", 0.308, 0.923, 0.5305], ["O", "1a", 0.3172, 0.4535, 0.985], ["O", "1a", 0.3225, 0.5009, 0.2236], ["O", "1a", 0.3492, 0.1991, 0.3499], ["O", "1a", 0.3628, 0.1485, 0.11], ["O", "1a", 0.3831, 0.7333, 0.8356], ["O", "1a", 0.3961, 0.6618, 0.3913], ["O", "1a", 0.4123, 0.1112, 0.6262], ["O", "1a", 0.4576, 0.1934, 0.8636], ["O", "1a", 0.5291, 0.8193, 0.1443], ["O", "1a", 0.5876, 0.8922, 0.3823], ["O", "1a", 0.6018, 0.3456, 0.6107], ["O", "1a", 0.6184, 0.2665, 0.1735], ["O", "1a", 0.6407, 0.8582, 0.9002], ["O", "1a", 0.6505, 0.7997, 0.6687], ["O", "1a", 0.6792, 0.497, 0.7837], ["O", "1a", 0.6875, 0.5482, 0.0223], ["O", "1a", 0.6962, 0.0741, 0.4899], ["O", "1a", 0.7271, 0.0044, 0.0607], ["O", "1a", 0.7562, 0.4311, 0.2901], ["O", "1a", 0.7762, 0.5409, 0.5396], ["O", "1a", 0.8571, 0.1588, 0.806], ["O", "1a", 0.9127, 0.2455, 0.0298], ["O", "1a", 0.9413, 0.6056, 0.8548], ["O", "1a", 0.9487, 0.6474, 0.2752], ["O", "1a", 0.984, 0.1286, 0.2885], ["O", "1a", 0.9886, 0.2083, 0.5643]], "relaxed_in": "r²SCAN", "starting_structure": "a calculated one from the Materials Project"}, "ground_state": {"method": "r²SCAN", "program": "dft", "energy_above_hull_meV_per_atom": 23, "magnetic_order": "none"}, "notes_on_the_results": {"notes": ["By Löwdin's projections, Nb2's d orbitals hold 3.09 electrons, and dxy + dx²−y² − (dxz + dyz)/2 − dz² is −0.12, with z along the axis of Vzz; Nb4's d orbitals hold 3.08 electrons, and dxy + dx²−y² − (dxz + dyz)/2 − dz² is +0.09, with z along the axis of Vzz; Nb7's d orbitals hold 3.08 electrons, and dxy + dx²−y² − (dxz + dyz)/2 − dz² is −0.11, with z along the axis of Vzz. These counts move charge from anions to cations, so they compare only between sites with like neighbours, and to about 0.03 electron. A positive imbalance makes Vzz more positive, but uneven p orbitals, which aren't counted, often outweigh it.", "Where the asymmetry is near 1, Vzz's sign and axis say little.", "The remaining notes are on the crystal's structure and ground state.", "The crystal lies 23 meV per atom above another structure of this formula, one from the Materials Project in space group P2_1/c."]}, "run_times": {"this_property": ["r²SCAN single point with electric field gradients (60 atoms, 60 k-points): 63 s on 16 vCPUs (AMD EPYC).", "r²SCAN single point (60 atoms, 60 k-points): 1.9 min on 16 vCPUs (AMD EPYC).", "Together these used 48 vCPU-minutes."]}}